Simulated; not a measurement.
{"formula": "V3W13", "space_group": "Amm2", "property": "orbital make-up of the electronic states", "method": {"name": "r²SCAN, with Löwdin's projections of the states", "program": "our DFT code", "known_error": "In our tests on 61 crystals, our DFT code and VASP agreed within 0.05 eV on a centre and 1 point on a share nine times in ten, but another choice of orbitals often changes a share by 10 to 60% of itself, and typically moves a centre by 0.1 eV, or by 0.3 for an early metal's d and 0.7 for a metal's p."}, "notes": ["Our DFT code projects the states on free atoms' orbitals, made orthogonal by Löwdin's method, and our own script averages over energy, so counts and shares are approximate.", "A shell's centre is the mean energy of the middle 80% of its filled states, over all its element's atoms, and its marks are the means around their 10% and 90% points. Its count includes its share of the bonds, so a formally empty shell has one too.", "Energies are from the Fermi level, and states are counted down to −17 eV. A shell may have gaps between its marks, so its centre is a mean and needn't be a level. Weight in a distant band can pull a mark far out, and the centre too.", "Densities of states are of both spins, and are converged to about 5%, except beside narrow peaks and in dips. Those at the Fermi level are averaged over about 0.1 eV, so beside a steep edge they take in its tail.", "The rest of the states lies in shells that aren't named, such as most elements' outer s, or in no orbital, as between the atoms. Most metals' empty p shells aren't projected on, so their neighbours' counts and shares take in part of that weight.", "These states are calculated without spin–orbit coupling, which would split W 5d."], "values": {"filled_shells": {"V 3d": {"electrons_per_atom": 3.9, "centre_eV": -1.81, "lower_mark_eV": -4.1, "upper_mark_eV": -0.6}, "W 5d": {"electrons_per_atom": 5.0, "centre_eV": -2.89, "lower_mark_eV": -5.1, "upper_mark_eV": -1.1}}, "states_at_the_fermi_level_per_eV_per_atom": 0.36, "mean_states_per_eV_per_atom_in_ranges_from_the_fermi_level": {"−1.5 to 0 eV": 0.84, "−0.3 to 0 eV": 0.35, "0 to 0.3 eV": 0.38, "0 to 1.5 eV": 0.58}, "shares_at_the_fermi_level_percent": {"W 5d": 55, "V 3d": 25, "the rest": 20}, "states_at_the_fermi_level_per_eV_per_atom_of_its_element": {"V 3d": 0.49, "W 5d": 0.24}}, "structure": {"cell": {"a": 6.273, "b": 8.849, "c": 8.879}, "sites": [["V", "2a", 0, 0, 0], ["V", "4c", 0.2492, 0, 0.2481], ["W", "2a", 0, 0, 0.496], ["W", "2b", 0.5, 0, 0.0015], ["W", "2b", 0.5, 0, 0.497], ["W", "4c", 0.2488, 0, 0.7497], ["W", "4d", 0, 0.2469, 0.2486], ["W", "4e", 0.5, 0.2469, 0.249], ["W", "8f", 0.2486, 0.2484, 0.9988]], "relaxed_in": "r²SCAN", "starting_structure": "a calculated one from the Alexandria database"}, "ground_state": {"method": "r²SCAN", "program": "our DFT code", "energy_above_hull_meV_per_atom": 8, "magnetic_order": "none"}, "notes_on_the_results": {"notes": ["Within 1.5 eV of the Fermi level the density of states, per eV and atom and averaged over about 0.1 eV, is highest (1.43) at the lower end of that range. Within 1.5 eV of the Fermi level it is lowest (0.33) at −0.10 eV."]}, "run_times": {"this_property": ["Our DFT code, r²SCAN single point with density of states (16 atoms, 6×6×6 k-mesh, 11×11×11 k-mesh for the density of states): 70 s on 16 vCPUs (AMD EPYC)."]}}